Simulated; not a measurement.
{"formula": "Sc4HfZr3N8", "space_group": "R-3m", "property": "band gap", "method": {"name": "HSE06, without phonons or spin–orbit coupling", "program": "dft", "known_error": "In our tests HSE06 closed several narrow gaps, of up to 0.3 eV, and an optical one of 0.75 eV. A zero can also be false where the real crystal has a lower symmetry."}, "notes": ["The calculation keeps the crystal's symmetry, so it could miss a gap that needs orbitals or charges to order, or atoms to pair."], "values": {"band_gap_eV": 0.0}, "structure": {"cell": {"a": 6.41, "c": 15.71}, "sites": [["Sc", "3a", 0, 0, 0], ["Sc", "9e", 0.5, 0, 0], ["Hf", "3b", 0, 0, 0.5], ["Zr", "9d", 0.5, 0, 0.5], ["N", "6c", 0, 0, 0.2502], ["N", "18h", 0.1651, 0.8349, 0.5828]], "relaxed_in": "r²SCAN", "starting_structure": "a calculated one from the Alexandria database"}, "ground_state": {"method": "r²SCAN", "program": "dft", "energy_above_hull_meV_per_atom": 10, "band_gap_eV": 0.0, "band_gap_with_spin_orbit_eV": 0.0, "magnetic_order": "none"}, "run_times": {"this_property": ["HSE06 single point with band energies (16 atoms, 108 k-points, bands at 9 k-points): 50 s on 16 vCPUs (AMD EPYC)."]}}